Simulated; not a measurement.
{"formula": "Sc5Co4Rh", "space_group": "P4/mmm", "property": "magnetic moments under pressure", "method": {"name": "r²SCAN, from cells of slightly less and more volume with the shape and atoms relaxed, at 0 K", "program": "dft", "known_error": "In our tests of r²SCAN on three strongly magnetic metals, the net moment's fall with pressure was within 12% of the measured one in two of them, but three times too small in YFe₂, and in 29 crystals whose d ln m/d ln V was 1 or more, another meta-GGA found no magnetic order in half, and typically differed by a factor of two in the rest."}, "notes": ["The remaining notes are on the crystal's structure and ground state.", "r²SCAN puts the magnetic metals Cr, Fe and Co too low in energy beside many of their compounds, so one that has been made can seem unstable, most of all where that element is among its competing phases.", "r²SCAN can give a metal moments that are too large, or that the real one lacks, and can choose the wrong order."], "caution": "The crystal's structure or ground state is in some doubt; see the notes after the results.", "structure": {"cell": {"a": 3.173, "c": 15.578}, "sites": [["Sc", "1a", 0, 0, 0], ["Sc", "2g", 0, 0, 0.1981], ["Sc", "2g", 0, 0, 0.3958], ["Co", "2h", 0.5, 0.5, 0.099], ["Co", "2h", 0.5, 0.5, 0.2972], ["Rh", "1d", 0.5, 0.5, 0.5]], "relaxed_in": "r²SCAN", "starting_structure": "a calculated one from the Alexandria database"}, "values": {"log_moment_slope_with_log_volume": 2.01, "hydrostatic_bulk_modulus_GPa": 109}, "ground_state": {"method": "r²SCAN", "program": "dft", "energy_above_hull_meV_per_atom": 1, "magnetic_order": "antiferromagnetic"}, "notes_on_the_results": {"notes": ["With 2% less and more volume (steps of 0.02 in ln V), and the shape and atoms relaxed, in the same magnetic order, the pressure changes by +2.27 and −2.08 GPa, which is a bulk modulus of 109 GPa. Each 1% of volume changes a by 0.33% and c by 0.34%.", "The integral of the spin density's size, which is 0.69 μB per atom, changes by −4.06% when squeezed and by +3.97% when stretched, so d ln m/d ln V is 2.01.", "The remaining notes are on the crystal's structure and ground state.", "Against the structure on which the magnetic orders were first compared, the lowest one's relaxation strains the crystal by up to 1.6%."]}, "run_times": {"this_property": ["r²SCAN relaxation in a fixed cell, 5 runs (10 atoms, 576 k-points, spin-polarised): from 20 s (1 step) to 65 s (3 steps) on 16 vCPUs, summing to 3.8 min."]}}